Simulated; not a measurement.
{"formula": "K6MgH8", "space_group": "Fm-3m", "property": "refractive index and optical absorption", "method": {"name": "r²SCAN by independent particles, moved to HSE06's gap, without excitons, local fields, phonons or spin–orbit coupling", "program": "dft", "known_error": "In our tests on 54 crystals with direct gaps over 1.2 eV, it missed the refractive index measured below the gap by 3% on average, while Abbe numbers were about a quarter too high, and absorption near the edge was often only half the measured."}, "notes": ["The onsets share the error of HSE06's gap. In our tests on 150 semiconductors to which it gave 1 to 4 eV, HSE06 missed the measured gap by 0.3 eV on average, and was up to about 1 eV too narrow in ionic ones.", "The remaining notes are on the crystal's structure and ground state.", "The gap in r²SCAN is typically 20 to 30% too narrow, by our tests."], "structure": {"cell": {"a": 10.808}, "sites": [["K", "24d", 0, 0.25, 0.25], ["Mg", "4a", 0, 0, 0], ["H", "8c", 0.25, 0.25, 0.25], ["H", "24e", 0.1931, 0, 0]], "relaxed_in": "r²SCAN", "starting_structure": "a calculated one, made by putting other elements into a structure from the Materials Project or the Crystallography Open Database and relaxing it with the learned potential PET-OMat"}, "values": {"refractive_index_at_long_wavelengths": 1.59, "electronic_permittivity": 2.52, "refractive_index_at_589_nm": 1.63, "abbe_number": 17, "onset_of_direct_absorption_at_1_per_μm_eV": 3.79, "onset_above_band_gap_eV": 0.44, "onset_of_direct_absorption_at_10_per_μm_eV": 4.23, "direct_absorption_at_589_nm_per_μm": 0, "efficiency_of_an_ideal_solar_cell_0.5_μm_thick_by_direct_absorption_percent": 0.3}, "ground_state": {"method": "r²SCAN", "program": "dft", "energy_above_hull_meV_per_atom": 43, "magnetic_order": "none"}, "notes_on_the_results": {"notes": ["Every transition is moved up by 0.70 eV, which makes the least direct gap 3.70 eV, as in HSE06. The band gap in HSE06 is 3.35 eV, and without phonons nothing is absorbed between the two.", "The transition across r²SCAN's least direct gap, at Γ, is forbidden or nearly so: its Kane energy 2|p|²/m is under 0.01 eV. The first transition at that point whose mean Kane energy is 1 eV or more lies 0.49 eV higher.", "Up to 11 eV, the mean ε₂, smoothed by 0.1 eV, has peaks of 1.5 at 4.4 eV, 4.5 at 6.4 eV, 2.1 at 7.7 eV and 2.6 at 9.2 eV."]}, "run_times": {"this_property": ["HSE06 single point with band energies, 2 runs (15 atoms, 3×3×3 k-mesh): 7 s (bands at 1 k-point) and 11 s (bands at 3 k-points) on 16 vCPUs.", "r²SCAN single point with independent-particle optics (15 atoms, 4×4×4 k-mesh, 97 bands, k·p interpolation between the k-points): 29 s on 4 vCPUs (Intel Xeon).", "r²SCAN single point with independent-particle optics (15 atoms, 4×4×4 k-mesh, 1 k-point for the optics, 29 empty bands): 10 s on 4 vCPUs (Intel Xeon).", "Together these used 7.4 vCPU-minutes."]}}